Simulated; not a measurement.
{"formula": "FeAuSb6", "space_group": "C2/m", "property": "Bader charges", "method": {"name": "r²SCAN+rVV10, with Bader's analysis of the density", "program": "our DFT code", "known_error": "In our tests on over 100 crystals, our DFT code's and VASP's mean charges of an element differed by 0.01 e in the median, and by about 0.3 e at most, in perchlorates, where our DFT code's match a calculation with all the electrons."}, "notes": ["Sites are numbered by element in the order of the structure's list, and are given only where an element's atoms differ by 0.05 e or more.", "A Bader charge is not an oxidation state: in a salt it's usually smaller, and in an alloy it also counts how the atoms share the space.", "Our own script averages the atoms' charges, and gives any maximum of the density on a bond between two like atoms of a non-metal or metalloid to those atoms.", "Electrons between the atoms, as in an electride, count as an atom's unless the density has a maximum there.", "The values leave out spin–orbit coupling.", "The remaining notes are on the crystal's structure and ground state.", "r²SCAN puts the magnetic metals Cr, Fe and Co too low in energy beside many of their compounds, so one that has been made can seem unstable, most of all where that element is among its competing phases.", "r²SCAN+rVV10 can give a metal moments that are too large, or that the real one lacks, and can choose the wrong order."], "structure": {"cell": {"a": 13.159, "b": 9.282, "c": 9.353, "beta": 134.4}, "sites": [["Fe", "4e", 0.25, 0.25, 0], ["Au", "4f", 0.25, 0.25, 0.5], ["Sb", "4i", 0.1421, 0, 0.2915], ["Sb", "4i", 0.1766, 0, 0.0185], ["Sb", "8j", 0.0156, 0.3449, 0.8577], ["Sb", "8j", 0.1533, 0.1599, 0.6694]], "relaxed_in": "r²SCAN+rVV10", "starting_structure": "a calculated one from the Alexandria database"}, "values": {"mean_charges_e": {"Fe": -0.07, "Au": -0.68, "Sb": 0.13}, "charges_of_unlike_sites_e": {"Sb1": 0.22, "Sb2": 0.06, "Sb3": 0.12, "Sb4": 0.12}, "mean_basin_volumes_Å3": {"Fe": 13.5, "Au": 24.2, "Sb": 27.5}}, "ground_state": {"method": "r²SCAN+rVV10", "program": "our DFT code", "energy_above_hull_meV_per_atom": 42, "magnetic_order": "ferromagnetic"}, "run_times": {"this_property": ["Our DFT code, r²SCAN+rVV10 single point with Bader charges (16 atoms, 6×6×6 k-mesh, spin-polarised): 3.5 min on 16 vCPUs (Intel Xeon)."]}}